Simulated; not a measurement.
{"material": "amorphous SiO₂/largely crystalline HfO₂ with an oxide layer of 75% Th and 25% Ba", "family": "dipole layers between amorphous silica and largely crystalline hafnia", "design": {"dopant": "Th", "codopant": "Ba", "share": 25}, "added_cations_1e14_per_cm2": {"Ba": 1.81, "Th": 5.44}, "method": "Learned potentials made this structure. NEP89 quenched the two films, and PET-MAD relaxed them, and then, with every mass set to 25 u, melted the middle of the stack at 5000 K, held it at 3200 K for 4.5 ps, cooled it to 1400 K in 9 ps and then to 100 K, and relaxed it. r²SCAN at 500 eV (PAW, Γ point, dipole correction) then relaxed it for up to 12 steps, towards 0.12 eV/Å. Atoms tagged 0 stayed where the potentials put them, and those tagged 2 moved as one body. The undoped stacks' and crystalline oxides' values were calculated beforehand in the DFT code, with the same PAW files. A threshold shift is the vacuum step of a blank, which is the same stack with a layer of HfO₂, less this stack's.", "check_against_measurements": "This method missed its check: for six elements, differences between mean shifts were 0.32 V off, where 0.25 was allowed and predicting no change gives 0.44. That supports a large change's direction, and not its size. The other quantities are unchecked. No measured shift was compared for Ba. No measured shift was compared for Th.", "limits": "There is no silicon channel, gate metal or fixed charge, and the layer was put at the interface by hand. The potentials have no explicit long-range electrostatics. PET-MAD's energies favour large dipoles more than r²SCAN's do, so it probably exaggerates differences between layers. The slab's free faces can set its gap. The melt's height is fixed by an assumed volume for each oxide, which the added thickness mostly repeats.", "note": "This is one small glass. Its step scatters from glass to glass by 0.6 to 1.2 V, depending on the layer, so only the mean of many is a prediction. A state's shares are as the DFT code divides it among the atoms, and another division would give other shares.", "zero_of_the_shifts": "The blank only adds HfO₂ to HfO₂, which should shift nothing, yet its vacuum step lies 0.26 ± 0.05 V from that of the stack with no layer, for an unknown cause. So the zero of these shifts is unsure by about that much, and those from the blank were mostly more negative than the measured ones.", "threshold_shift_of_all_cells_V": {"mean": -0.793, "standard_error": 0.072, "cells": 128, "mean_from_the_stack_with_no_layer": -0.529}, "r2SCAN": {"vacuum_step_hafnia_less_silica_eV": 0.025, "slab_gap_eV": 3.881, "highest_filled_state_shares": {"Si": 0.0, "O": 0.95, "Hf": 0.05, "Th": 0.0, "Ba": 0.0}, "lowest_empty_state_shares": {"Si": 0.0, "O": 0.43, "Hf": 0.56, "Th": 0.01, "Ba": 0.0}, "threshold_shift_V": -1.553, "largest_force_left_eV_per_angstrom": 1.509, "dopants": {"Ba": {"effective_coordination_number": 5.27, "oxygen_bond_angstrom": 2.694, "share_of_its_oxygens_on_Si": 0.5, "share_of_its_oxygens_on_Hf": 0.58}, "Th": {"effective_coordination_number": 6.33, "oxygen_bond_angstrom": 2.377, "share_of_its_oxygens_on_Si": 0.21, "share_of_its_oxygens_on_Hf": 0.71}}, "Si_O_Si_bridges": 43, "oxygens_on_one_Si": 10, "O_O_bonds": 0}, "structure_from_the_learned_potentials": {"cell_angstrom": [10.5, 10.5, 30.0], "elements": "Si O O O O O O O O O Si O Si O O Si Si Si O O O O Si O O O O O Si O O Si O O O Si Si O O O O O O O O Si O Si O O Si Si Si O Si Si Si Si O O Si O O Si O O O Si O O Si O O O Hf Hf Hf O O Hf Hf O O O O Hf O O O Hf O O Hf O O O Hf O O Hf Hf Hf O Hf O O O O Hf O Hf O O O Hf Hf O O O O Hf O Hf O Hf O O O O Hf O O O O O O O Hf O O O O Hf Hf O Th O O O O Th O O Ba Th O O O O O O Th Ba Th Th O", "tags": "1011111110001011000010010010010011111100010010001011111110001100110001112112111111112222111212121212212112212222211121222121221212221121112112221111111111111111111111", "positions_angstrom": [[7.224, 4.035, 12.777], [1.604, 3.578, 8.807], [8.923, 1.56, 9.963], [9.455, 4.044, 9.71], [7.434, 5.513, 12.122], [8.103, 9.71, 10.054], [7.473, 10.43, 12.759], [5.641, 4.321, 10.159], [5.646, 9.829, 10.9], [5.848, 6.997, 9.17], [1.526, 3.075, 7.274], [8.261, 9.441, 5.542], [9.322, 2.827, 10.843], [1.726, 1.472, 7.208], [9.887, 6.681, 11.917], [0.843, 6.759, 11.207], [8.939, 3.014, 6.189], [4.393, 4.19, 7.216], [9.164, 0.213, 7.666], [5.529, 4.785, 6.157], [4.557, 1.679, 10.417], [5.599, 0.946, 6.371], [9.341, 0.075, 6.048], [0.316, 9.065, 12.974], [7.541, 5.536, 7.727], [2.897, 3.779, 6.61], [5.868, 3.15, 12.292], [0.413, 10.182, 5.786], [8.28, 0.438, 8.986], [1.979, 6.365, 12.345], [4.138, 5.215, 8.448], [7.196, 8.347, 6.175], [1.078, 5.551, 10.182], [7.532, 8.057, 11.976], [0.719, 0.008, 10.723], [0.76, 0.042, 12.396], [1.598, 9.505, 9.748], [7.038, 4.106, 14.359], [1.435, 9.415, 8.026], [3.192, 10.084, 6.138], [8.231, 4.339, 5.485], [10.182, 1.006, 13.181], [5.116, 2.912, 7.911], [6.744, 0.899, 8.701], [8.383, 6.718, 9.895], [7.1, 5.345, 6.167], [7.702, 2.66, 7.212], [7.386, 6.855, 8.671], [3.084, 9.891, 10.31], [7.171, 6.848, 5.487], [0.585, 4.066, 9.94], [4.958, 5.744, 9.709], [4.834, 3.181, 11.022], [8.418, 3.124, 12.133], [4.525, 0.047, 9.959], [8.315, 6.72, 11.507], [7.198, 9.576, 11.425], [1.708, 10.411, 6.77], [7.702, 8.119, 7.704], [9.097, 1.572, 5.397], [8.87, 6.78, 19.199], [4.0, 3.571, 19.652], [4.488, 10.1, 8.367], [6.295, 1.896, 7.509], [1.21, 8.037, 10.31], [2.155, 0.446, 13.161], [5.653, 8.899, 6.192], [4.717, 10.113, 6.758], [10.487, 3.394, 6.7], [0.45, 2.987, 11.195], [3.369, 5.454, 12.144], [4.144, 6.316, 10.985], [4.803, 5.959, 24.603], [5.445, 6.086, 18.602], [3.501, 4.734, 15.446], [6.242, 9.462, 23.076], [0.492, 0.817, 20.312], [7.691, 7.884, 19.392], [7.418, 8.392, 15.888], [1.004, 9.792, 17.22], [5.833, 7.717, 20.061], [0.987, 9.476, 20.948], [0.938, 2.736, 20.949], [3.416, 2.643, 15.166], [2.361, 5.961, 24.552], [0.991, 2.461, 23.071], [10.054, 9.461, 24.603], [5.127, 0.712, 22.785], [7.183, 3.326, 18.533], [3.842, 0.038, 20.7], [3.72, 8.605, 20.398], [10.376, 7.711, 22.788], [6.526, 9.731, 17.116], [5.128, 7.71, 22.79], [7.659, 0.615, 15.86], [10.377, 4.212, 22.787], [3.853, 7.09, 17.663], [2.361, 2.462, 24.544], [5.237, 8.562, 18.189], [8.907, 4.21, 24.18], [6.244, 2.461, 23.081], [9.562, 3.919, 20.675], [10.054, 5.961, 24.603], [1.672, 7.612, 20.138], [2.434, 6.274, 16.367], [5.127, 4.21, 22.789], [2.403, 0.709, 22.589], [7.555, 0.234, 18.538], [0.992, 5.962, 23.077], [2.361, 9.465, 24.55], [3.655, 4.209, 24.177], [7.612, 2.464, 24.559], [7.655, 4.207, 22.596], [9.049, 5.951, 15.213], [5.839, 4.312, 19.686], [2.078, 4.284, 19.645], [7.655, 0.716, 22.596], [3.995, 5.482, 13.615], [7.654, 7.711, 22.595], [4.802, 9.46, 24.6], [3.655, 0.709, 24.174], [9.022, 1.892, 20.304], [6.241, 5.96, 23.079], [5.087, 0.917, 19.469], [3.656, 7.709, 24.178], [7.612, 9.464, 24.55], [8.667, 5.62, 20.334], [2.405, 4.213, 22.59], [6.123, 9.643, 20.973], [8.906, 7.71, 24.179], [10.055, 2.46, 24.6], [10.376, 0.71, 22.785], [4.936, 4.01, 16.708], [5.995, 5.924, 20.983], [4.802, 2.458, 24.603], [6.334, 2.648, 21.002], [10.363, 0.376, 18.52], [7.044, 0.926, 20.352], [7.612, 5.962, 24.552], [2.2, 3.69, 17.711], [1.05, 5.785, 20.944], [2.404, 7.711, 22.594], [0.992, 9.461, 23.075], [8.907, 0.71, 24.179], [2.798, 6.128, 19.183], [8.804, 1.916, 17.424], [2.247, 0.622, 16.498], [5.072, 0.38, 16.494], [0.371, 8.559, 15.808], [10.234, 0.57, 15.934], [3.873, 2.061, 17.549], [3.434, 3.9, 11.551], [2.408, 0.873, 19.582], [5.669, 1.369, 14.2], [1.211, 2.069, 14.795], [4.887, 6.691, 15.941], [10.362, 7.455, 19.155], [2.237, 8.464, 18.173], [0.002, 4.123, 18.968], [1.506, 4.349, 14.895], [8.622, 6.032, 17.758], [9.086, 9.672, 14.539], [2.469, 8.296, 14.218], [7.04, 5.897, 16.047], [0.181, 5.37, 16.536], [9.965, 3.252, 16.174]]}, "structure_after_r2SCAN": {"cell_angstrom": [10.5, 10.5, 30.0], "elements": "Si O O O O O O O O O Si O Si O O Si Si Si O O O O Si O O O O O Si O O Si O O O Si Si O O O O O O O O Si O Si O O Si Si Si O Si Si Si Si O O Si O O Si O O O Si O O Si O O O Hf Hf Hf O O Hf Hf O O O O Hf O O O Hf O O Hf O O O Hf O O Hf Hf Hf O Hf O O O O Hf O Hf O O O Hf Hf O O O O Hf O Hf O Hf O O O O Hf O O O O O O O Hf O O O O Hf Hf O Th O O O O Th O O Ba Th O O O O O O Th Ba Th Th O", "tags": "1011111110001011000010010010010011111100010010001011111110001100110001112112111111112222111212121212212112212222211121222121221212221121112112221111111111111111111111", "positions_angstrom": [[7.199, 3.992, 12.78], [1.604, 3.578, 8.807], [8.922, 1.481, 10.03], [9.416, 3.927, 9.676], [7.381, 5.47, 12.079], [8.074, 9.627, 9.941], [7.494, 10.479, 12.536], [5.662, 4.302, 10.118], [5.612, 9.739, 10.879], [5.848, 6.997, 9.17], [1.526, 3.075, 7.274], [8.261, 9.441, 5.542], [9.339, 2.766, 10.887], [1.726, 1.472, 7.208], [9.861, 6.662, 11.915], [0.792, 6.756, 11.149], [8.939, 3.014, 6.189], [4.393, 4.19, 7.216], [9.164, 0.213, 7.666], [5.529, 4.785, 6.157], [4.568, 1.622, 10.422], [5.599, 0.946, 6.371], [9.341, 0.075, 6.048], [0.482, 9.077, 12.714], [7.541, 5.536, 7.727], [2.897, 3.779, 6.61], [5.859, 3.118, 12.246], [0.413, 10.182, 5.786], [8.28, 0.438, 8.986], [1.945, 6.295, 12.229], [4.138, 5.215, 8.448], [7.196, 8.347, 6.175], [0.936, 5.588, 10.057], [7.54, 8.031, 11.95], [0.778, 0.084, 10.517], [0.878, 0.068, 12.179], [1.612, 9.462, 9.687], [7.008, 4.122, 14.346], [1.435, 9.415, 8.026], [3.192, 10.084, 6.138], [8.231, 4.339, 5.485], [10.248, 1.014, 12.874], [5.116, 2.912, 7.911], [6.744, 0.899, 8.701], [8.384, 6.684, 9.885], [7.1, 5.345, 6.167], [7.702, 2.66, 7.212], [7.386, 6.855, 8.671], [3.104, 9.763, 10.292], [7.171, 6.848, 5.487], [0.538, 4.066, 9.905], [4.971, 5.734, 9.699], [4.838, 3.168, 10.968], [8.424, 3.11, 12.154], [4.505, -0.004, 9.956], [8.299, 6.662, 11.5], [7.191, 9.513, 11.308], [1.708, 10.411, 6.77], [7.702, 8.119, 7.704], [9.097, 1.572, 5.397], [9.129, 7.043, 18.773], [3.931, 3.568, 19.322], [4.488, 10.1, 8.367], [6.295, 1.896, 7.509], [1.154, 8.026, 10.241], [2.284, 0.534, 12.885], [5.653, 8.899, 6.192], [4.717, 10.113, 6.758], [10.487, 3.394, 6.7], [0.464, 3.041, 11.212], [3.339, 5.399, 12.065], [4.124, 6.297, 10.94], [4.741, 6.029, 24.01], [5.803, 6.272, 18.023], [3.575, 4.716, 15.384], [6.18, 9.532, 22.484], [0.453, 0.89, 19.816], [7.94, 8.142, 18.969], [7.38, 8.456, 15.433], [0.951, 9.74, 16.855], [6.107, 7.777, 19.566], [0.978, 9.55, 20.398], [0.83, 2.848, 20.353], [3.584, 2.681, 14.958], [2.3, 6.031, 23.959], [0.93, 2.531, 22.478], [9.992, 9.53, 24.01], [5.065, 0.782, 22.192], [7.822, 3.733, 18.51], [3.87, 0.168, 20.211], [3.735, 8.768, 19.933], [10.314, 7.781, 22.196], [6.497, 9.862, 16.62], [5.066, 7.78, 22.197], [7.583, 0.674, 15.366], [10.316, 4.282, 22.194], [3.968, 7.221, 17.282], [2.3, 2.531, 23.952], [5.378, 8.654, 17.798], [8.846, 4.279, 23.587], [6.183, 2.53, 22.489], [9.331, 3.974, 19.899], [9.992, 6.03, 24.01], [1.878, 7.743, 19.708], [2.464, 6.38, 16.034], [5.066, 4.279, 22.196], [2.341, 0.778, 21.997], [7.503, 0.427, 17.975], [0.931, 6.031, 22.484], [2.3, 9.534, 23.957], [3.594, 4.278, 23.584], [7.551, 2.533, 23.966], [7.594, 4.276, 22.003], [9.097, 5.992, 14.784], [5.784, 4.384, 18.941], [2.114, 4.404, 19.246], [7.593, 0.786, 22.003], [4.019, 5.404, 13.487], [7.592, 7.78, 22.002], [4.741, 9.53, 24.008], [3.594, 0.779, 23.582], [9.021, 1.804, 19.811], [6.18, 6.029, 22.486], [5.075, 0.955, 18.878], [3.595, 7.779, 23.586], [7.55, 9.534, 23.957], [8.972, 5.938, 19.947], [2.344, 4.282, 21.998], [6.129, 9.729, 20.422], [8.845, 7.78, 23.586], [9.994, 2.529, 24.007], [10.314, 0.78, 22.192], [5.106, 3.981, 16.902], [5.995, 5.934, 20.382], [4.741, 2.528, 24.011], [6.263, 2.646, 20.421], [10.313, 0.424, 18.048], [7.093, 0.993, 19.865], [7.551, 6.032, 23.959], [2.334, 3.913, 17.185], [1.212, 5.951, 20.381], [2.343, 7.78, 22.002], [0.93, 9.531, 22.482], [8.846, 0.78, 23.587], [3.064, 6.216, 18.772], [8.807, 1.967, 16.872], [2.129, 0.675, 16.103], [4.894, 0.248, 15.976], [0.312, 8.5, 15.479], [10.167, 0.566, 15.527], [3.756, 1.944, 17.238], [3.406, 3.859, 11.42], [2.4, 0.953, 19.066], [5.225, 1.029, 13.661], [1.25, 2.167, 14.458], [4.883, 6.596, 15.58], [10.607, 7.73, 18.577], [2.445, 8.623, 17.633], [0.051, 4.264, 18.391], [1.669, 4.394, 14.517], [8.84, 6.308, 17.343], [9.088, 9.655, 14.191], [2.521, 8.193, 14.06], [7.159, 6.094, 15.784], [0.272, 5.478, 16.116], [10.122, 3.273, 15.727]]}, "run_times": ["melt and quench of 2 cells with the learned potential PET-MAD, 64 runs (166 atoms): 2,287 to 4,981 s each on 4 vCPUs (AMD EPYC, Intel Xeon).", "r²SCAN relaxation, 128 runs (166 atoms): 161 to 1,592 s each on 16 vCPUs (AMD EPYC, Intel Xeon).", "HSE06 single point, 4 runs (166 atoms): 442 to 631 s each on 16 vCPUs (AMD EPYC)."]}